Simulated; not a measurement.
{"formula": "RbCeCoS3", "space_group": "Cmcm", "property": "magnetocrystalline anisotropy and orbital moments", "method": {"name": "r²SCAN with spin–orbit coupling, by second variation with a local stand-in for r²SCAN's exchange–correlation kernel in the spins' response", "program": "dft", "known_error": "Our tests hardly cover such a crystal, and so don't give its error."}, "notes": ["None of the figures below is given as a value, since its Ce has a 4f moment, which semilocal functionals spread into a band, so that in our tests on CeRh₃B₂ and CePd₂Al₃, of three such metals, PBE's easy direction was wrong.", "The finest k-mesh has 1,152 points, with 170 empty bands and a smearing of 0.1 eV.", "In the calculated order, spins are opposed in all of the Ce–Co pairs at 3.37 Å and in none of the Ce–Ce pairs at 4.02 Å. The real crystal's pattern can be another.", "An element's sites are numbered as they come in the structure.", "The remaining notes are on the crystal's structure and ground state.", "r²SCAN leaves the 4f electron of trivalent Ce at the Fermi level, which can make an insulator a metal. A partly filled 4f shell has several states in r²SCAN, and a calculation can end in one that is up to 0.1 eV per atom above the lowest.", "Without a U, r²SCAN+rVV10 can turn an insulating sulfide or selenide with moments into a metal, as r²SCAN did GaV₄S₈ in our tests, though most such metals had no gap in HSE06 either.", "r²SCAN+rVV10 can give a metal moments that are too large, or that the real one lacks, and can choose the wrong order."], "caution": "The crystal's structure or ground state is in some doubt; see the notes after the results.", "values": {"anisotropy_constant_MJ_per_m3": null}, "structure": {"cell": {"a": 4.024, "b": 14.4, "c": 10.602}, "sites": [["Rb", "4c", 0, 0.2626, 0.25], ["Ce", "4a", 0, 0, 0], ["Co", "4c", 0, 0.5366, 0.25], ["S", "4c", 0, 0.9447, 0.25], ["S", "8f", 0, 0.3772, 0.5703]], "relaxed_in": "r²SCAN+rVV10", "starting_structure": "a calculated one from the Alexandria database"}, "ground_state": {"method": "r²SCAN+rVV10", "program": "dft", "energy_above_hull_meV_per_atom": 14, "magnetic_order": "ferrimagnetic", "kind_of_order_is_decided_in_this_method": false}, "notes_on_the_results": {"notes": ["Spin–orbit coupling is added to the collinear state by second variation. In r²SCAN the spin moments within atomic spheres are Ce −0.62, Co 2.18, S1 0.08, S2 0.07 μB. The net spin moment gives μ₀M = 0.15 T. The magnetic atoms are taken to be those of Ce and Co.", "The easiest direction comes out as a. Spins along b cost 0.256 meV per magnetic atom more, and along c, the hardest, 0.540. The barrier between the first two is K = 0.53 MJ/m³, to within about 0.07 from the k-points and their smearing.", "Orbital moments within atomic spheres, in second variation, with the spins along a and then along b, and positive where parallel to the atom's spin: Ce −0.151 and −0.202; Co 0.097 and 0.099 μB.", "The remaining notes are on the crystal's structure and ground state.", "The magnetic order is undecided, since the lowest states are too close to rank with confidence."]}, "run_times": {"this_property": ["r²SCAN single point with force-theorem magnetic anisotropy, 2 runs (12 atoms, 144 k-points, spin-polarised): 88 s and 3.6 min (1,152-point k-mesh for the non-self-consistent bands) on 16 vCPUs (Intel Xeon).", "pymatgen, Ewald sums of magnetic dipoles: 1 s on 4 vCPUs (AMD EPYC).", "Together these used 81 vCPU-minutes."]}}